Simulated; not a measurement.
{"formula": "Mg5RhPt4", "space_group": "P4/mmm", "property": "orbital make-up of the electronic states", "method": {"name": "r²SCAN, with Löwdin's projections of the states", "program": "our DFT code", "known_error": "In our tests on 61 crystals, our DFT code and VASP agreed within 0.05 eV on a centre and 1 point on a share nine times in ten, but another choice of orbitals often changes a share by 10 to 60% of itself, and typically moves a centre by 0.1 eV, or by 0.3 for an early metal's d and 0.7 for a metal's p."}, "notes": ["Our DFT code projects the states on free atoms' orbitals, made orthogonal by Löwdin's method, and our own script averages over energy, so counts and shares are approximate.", "A shell's centre is the mean energy of the middle 80% of its filled states, over all its element's atoms, and its marks are the means around their 10% and 90% points. Its count includes its share of the bonds, so a formally empty shell has one too.", "Energies are from the Fermi level, and states are counted down to −12 eV. A shell may have gaps between its marks, so its centre is a mean and needn't be a level. Weight in a distant band can pull a mark far out, and the centre too.", "Densities of states are of both spins, and are converged to about 5%, except beside narrow peaks and in dips. Those at the Fermi level are averaged over about 0.1 eV, so beside a steep edge they take in its tail.", "These states are calculated without spin–orbit coupling, which would split Pt 5d."], "caution": "Some of these results are doubtful; see the notes after them.", "values": {"filled_shells": {"Rh 4d": {"electrons_per_atom": 8.9, "centre_eV": -1.84, "lower_mark_eV": -3.5, "upper_mark_eV": -0.8}, "Pt 5d": {"electrons_per_atom": 9.4, "centre_eV": -3.34, "lower_mark_eV": -4.9, "upper_mark_eV": -1.9}}, "states_at_the_fermi_level_per_eV_per_atom": 0.3, "mean_states_per_eV_per_atom_in_ranges_from_the_fermi_level": {"−1.5 to 0 eV": 0.52, "−0.3 to 0 eV": 0.28, "0 to 0.3 eV": 0.26, "0 to 1.5 eV": 0.29}, "shares_at_the_fermi_level_percent": {"Pt 5d": 35, "Rh 4d": 11, "the rest": 54}, "states_at_the_fermi_level_per_eV_per_atom_of_its_element": {"Rh 4d": 0.32, "Pt 5d": 0.26}}, "structure": {"cell": {"a": 3.156, "c": 15.314}, "sites": [["Mg", "1a", 0, 0, 0], ["Mg", "2g", 0, 0, 0.2016], ["Mg", "2g", 0, 0, 0.4039], ["Rh", "1d", 0.5, 0.5, 0.5], ["Pt", "2h", 0.5, 0.5, 0.1005], ["Pt", "2h", 0.5, 0.5, 0.3017]], "relaxed_in": "r²SCAN", "starting_structure": "a calculated one from the Alexandria database"}, "ground_state": {"method": "r²SCAN", "program": "our DFT code", "energy_above_hull_meV_per_atom": 25, "magnetic_order": "none"}, "notes_on_the_results": {"notes": ["Within 1.5 eV of the Fermi level the density of states, per eV and atom and averaged over about 0.1 eV, is highest (0.83) at −1.20 eV. Within 1.5 eV of the Fermi level it is lowest (0.23) at +0.45 eV.", "The rest of the states lies in shells that aren't named, such as most elements' outer s, or in no orbital, as between the atoms. At the Fermi level it is so large that the named shells are a poor description. Most metals' empty p shells aren't projected on, so their neighbours' counts and shares take in part of that weight."]}, "run_times": {"this_property": ["Our DFT code, r²SCAN single point with density of states (10 atoms, 363 k-points, 2,205-point k-mesh for the density of states): 14 s on 16 vCPUs (AMD EPYC)."]}}